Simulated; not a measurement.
{"formula": "CaMgBi2", "space_group": "P4/nmm", "property": "Bader charges", "method": {"name": "r²SCAN+rVV10, with Bader's analysis of the density", "program": "our DFT code", "known_error": "In our tests on over 100 crystals, our DFT code's and VASP's mean charges of an element differed by 0.01 e in the median, and by about 0.3 e at most, in perchlorates, where our DFT code's match a calculation with all the electrons."}, "notes": ["Sites are numbered by element in the order of the structure's list, and are given only where an element's atoms differ by 0.05 e or more.", "A Bader charge is not an oxidation state: in a salt it's usually smaller, and in an alloy it also counts how the atoms share the space.", "Our own script averages the atoms' charges, and gives any maximum of the density on a bond between two like atoms of a non-metal or metalloid to those atoms.", "Electrons between the atoms, as in an electride, count as an atom's unless the density has a maximum there.", "The values leave out spin–orbit coupling."], "structure": {"origin_choice": 2, "cell": {"a": 4.533, "c": 11.447}, "sites": [["Ca", "2c", 0.25, 0.25, 0.2796], ["Mg", "2a", 0.75, 0.25, 0], ["Bi", "2b", 0.75, 0.25, 0.5], ["Bi", "2c", 0.25, 0.25, 0.8328]], "relaxed_in": "r²SCAN+rVV10", "starting_structure": "a calculated one from the Alexandria database"}, "values": {"mean_charges_e": {"Ca": 1.4, "Mg": 1.49, "Bi": -1.45}, "charges_of_unlike_sites_e": {"Bi1": -0.64, "Bi2": -2.25}, "mean_basin_volumes_Å3": {"Ca": 16.0, "Mg": 7.9, "Bi": 46.9}}, "ground_state": {"method": "r²SCAN+rVV10", "program": "our DFT code", "energy_above_hull_meV_per_atom": 33, "magnetic_order": "none"}, "run_times": {"this_property": ["Our DFT code, r²SCAN+rVV10 single point with Bader charges (8 atoms, 384 k-points): 27 s on 4 vCPUs (AMD EPYC)."]}}